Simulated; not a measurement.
{"formula": "BiPdPtO6", "space_group": "P-31c", "property": "band gap", "method": {"name": "HSE06, without phonons or spin–orbit coupling, but for the values that name the coupling", "program": "dft", "known_error": "In our tests HSE06 closed several narrow gaps, of up to 0.3 eV, and an optical one of 0.75 eV. A zero can also be false where the real crystal has a lower symmetry."}, "notes": ["The calculation keeps the crystal's symmetry, so it could miss a gap that needs orbitals or charges to order, or atoms to pair."], "structure": {"cell": {"a": 5.231, "c": 9.441}, "sites": [["Bi", "2b", 0, 0, 0], ["Pd", "2c", "1/3", "2/3", 0.25], ["Pt", "2d", "2/3", "1/3", 0.25], ["O", "12i", 0.0004, 0.3632, 0.6354]], "relaxed_in": "r²SCAN", "starting_structure": "a calculated one from the Alexandria database"}, "values": {"band_gap_eV": 0.0, "band_gap_with_spin_orbit_eV": 0.0}, "ground_state": {"method": "r²SCAN", "program": "dft", "energy_above_hull_meV_per_atom": 39, "band_gap_eV": 0.0, "band_gap_with_spin_orbit_eV": 0.0, "magnetic_order": "none"}, "notes_on_the_results": {"notes": ["The valence and conduction bands overlap, by at least 0.33 eV.", "When HSE06 is made self-consistent with spin–orbit coupling, any gap is still under 0.05 eV.", "The remaining notes are on the crystal's structure and ground state.", "Spin–orbit coupling takes the ground state's density of states at the Fermi level from 0.23 to 0.27 per eV per atom."]}, "run_times": {"this_property": ["HSE06 single point with band energies (18 atoms, 75 k-points, bands at 8 k-points): 62 s on 16 vCPUs (AMD EPYC).", "HSE06 single point (18 atoms, 75 k-points): 19 s on 16 vCPUs (AMD EPYC).", "HSE06+SOC single point with band energies (18 atoms, 75 k-points, bands at 2 k-points): 2.4 min on 32 vCPUs (AMD EPYC).", "Together these used 98 vCPU-minutes."]}}